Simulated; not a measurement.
{"formula": "Hf3Zn2Al3", "space_group": "Cmcm", "property": "plasma frequency and Fermi velocity", "method": {"name": "r²SCAN", "program": "The DFT code and BoltzTraP2 26.3.1", "known_error": "In our tests on 28 metals, its plasma frequencies missed the measured ones by 13% in the median and were mostly too high, most of all in the magnets Fe and FeSn, at 1.7 and 2.6 times the measured."}, "notes": ["BoltzTraP2 interpolated the bands from 947 irreducible k-points. The sums over the Fermi surface are at 300 K, without spin–orbit coupling. The plasma frequency is Drude's, unscreened. All electrons are taken to have one mean free path λ, which isn't calculated. Correlations that make electrons heavier are left out."], "structure": {"cell": {"a": 4.054, "b": 10.008, "c": 13.787}, "sites": [["Hf", "4c", 0, 0.1484, 0.25], ["Hf", "8f", 0, 0.4278, 0.115], ["Zn", "8f", 0, 0.285, 0.6089], ["Al", "4c", 0, 0.8689, 0.25], ["Al", "8f", 0, 0.119, 0.0388]], "relaxed_in": "r²SCAN", "starting_structure": "a calculated one from the Alexandria database"}, "values": {"plasma_frequency_eV": 2.86, "rms_fermi_velocity_1e5_m_per_s": 3.93, "resistivity_times_mean_free_path_1e-16_ohm_m2": 24.9, "lowest_plasma_frequency_eV": 2.67, "highest_plasma_frequency_eV": 3.17, "resistivity_times_mean_free_path_along_best_axis_1e-16_ohm_m2": 21.9, "resistivity_times_mean_free_path_along_worst_axis_1e-16_ohm_m2": 27.3}, "ground_state": {"method": "r²SCAN", "program": "dft", "energy_above_hull_meV_per_atom": 53, "magnetic_order": "none"}, "notes_on_the_results": {"notes": ["The plasma frequency is 3.17 eV along c, 2.70 along b and 2.67 along a, with a root mean square of 2.86. On their own k-mesh, these sums have 0.35 states per eV and atom at the Fermi level.", "The resistivity times λ is 21.9 × 10⁻¹⁶ Ω m² along c, 26.4 along a and 27.3 along b, with a harmonic mean of 24.9."]}, "run_times": {"this_property": ["r²SCAN single point with band energies, 7 runs (16 atoms, 160 k-points): from 18 s (bands at 159 k-points) to 1.7 min (bands at 320 k-points) on 16 vCPUs, summing to 5.6 min.", "BoltzTraP2, band interpolation and Boltzmann transport, 4 runs (16 atoms): from 2 s (10 bands, 60 irreducible k-points) to 5 s (12 bands, 947 irreducible k-points) on 4 vCPUs (AMD EPYC), summing to 11 s.", "Together these used 91 vCPU-minutes."]}}